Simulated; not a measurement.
{"formula": "C5H18N2O21Se6V3", "space_group": "P1", "property": "electric field gradients and quadrupole couplings", "method": {"name": "r²SCAN+U+rVV10 (U = 1 eV on V)", "program": "dft", "known_error": "In our tests on 74 crystals, none a known magnet or with a U, 83 quadrupole couplings lay typically 10% from the measured ones, but small ones can be far off, and in four salts with nearly degenerate d orbitals Fe's Mössbauer splittings were mostly 1.6 to 3 times too large."}, "notes": ["The gradients are for atoms at rest. Vzz is the tensor's principal value of largest size. A coupling is the size of eQVzz/h, for the isotope's tabulated quadrupole moment Q (Stone, IAEA, INDC(NDS)-0833, 2021). A site's number counts its element's sites in the structure's order.", "The gradients are those of the magnetic state, whose order, uneven filling of the orbitals or slight distortion can give a site a gradient or an asymmetry that the structure's symmetry forbids. Where it makes a site's atoms differ, the largest is given. An NQR line leaves out the hyperfine field of that order, which would split it.", "Our tests had no ²H, and no ¹⁴N in a molecule. Where water or a CH₃, NH₃ or NH₄ group turns, a measured coupling is an average, and can be far smaller.", "The remaining notes are on the crystal's structure and ground state.", "r²SCAN+U+rVV10 can choose the wrong magnetic order, or give one to a crystal that really has none.", "A U can give moments to a compound with one d electron that really has none, as it does the metal SrVO₃, and VO₂, whose ions really pair."], "caution": "Some of these results are doubtful; see the notes after them.", "structure": {"cell": {"a": 7.931, "b": 8.846, "c": 9.074, "alpha": 94.06, "beta": 108.4, "gamma": 103}, "sites": [["N", "1a", -0.0011, 0.0005, 0.0004], ["N", "1a", 0.0796, 0.7396, 0.1537], ["H", "1a", 0.0261, 0.6494, 0.0586], ["H", "1a", 0.0476, 0.0921, 0.0933], ["H", "1a", 0.1051, 0.0651, 0.6062], ["H", "1a", 0.1004, 0.8523, 0.8793], ["H", "1a", 0.1181, 0.1423, 0.3866], ["H", "1a", 0.1338, 0.6924, 0.2528], ["H", "1a", 0.2597, 0.0334, 0.9787], ["H", "1a", 0.2935, 0.9464, 0.238], ["H", "1a", 0.3306, 0.8022, 0.1135], ["H", "1a", 0.5812, 0.8599, 0.0377], ["H", "1a", 0.6556, 1.0169, 0.9422], ["H", "1a", 0.7469, 0.0339, 0.1505], ["H", "1a", 0.7922, 0.7909, 0.9183], ["H", "1a", 0.8191, 0.7094, 0.1773], ["H", "1a", 0.9206, 0.6752, 0.5614], ["H", "1a", 0.8938, 0.5923, 0.7787], ["H", "1a", 0.9449, 0.045, 0.8993], ["H", "1a", 0.9803, 0.8893, 0.2756], ["V", "1a", 0.2678, 0.6151, 0.5808], ["V", "1a", 0.5027, 0.4321, 0.081], ["V", "1a", 0.7549, 0.1266, 0.5817], ["C", "1a", 0.1533, 0.936, 0.9877], ["C", "1a", 0.2296, 0.8611, 0.1304], ["C", "1a", 0.6983, 0.9534, 0.0401], ["C", "1a", 0.8468, 0.8788, 0.024], ["C", "1a", 0.9265, 0.8052, 0.1675], ["O", "1a", 0.026, 0.1542, 0.7069], ["O", "1a", 0.1065, 0.1985, 0.2951], ["O", "1a", 0.1474, 0.0147, 0.5242], ["O", "1a", 0.2156, 0.388, 0.6109], ["O", "1a", 0.2513, 0.5103, 0.346], ["O", "1a", 0.2605, 0.6955, 0.742], ["O", "1a", 0.3059, 0.3131, 0.1459], ["O", "1a", 0.3213, 0.8127, 0.4848], ["O", "1a", 0.3618, 0.2924, 0.8757], ["O", "1a", 0.471, 0.6005, 0.0516], ["O", "1a", 0.4831, 0.1129, 0.5266], ["O", "1a", 0.5395, 0.6283, 0.6372], ["O", "1a", 0.6546, 0.4629, 0.3052], ["O", "1a", 0.7034, 0.9276, 0.6745], ["O", "1a", 0.7199, 0.4092, 0.0313], ["O", "1a", 0.7571, 0.0519, 0.4161], ["O", "1a", 0.7731, 0.2283, 0.818], ["O", "1a", 0.8107, 0.3545, 0.5549], ["O", "1a", 0.8756, 0.7224, 0.6428], ["O", "1a", 0.9085, 0.5388, 0.8724], ["O", "1a", 0.9973, 0.5864, 0.4552], ["Se", "1a", 0.1659, 0.3434, 0.775], ["Se", "1a", 0.3195, 0.3458, 0.3382], ["Se", "1a", 0.3665, 0.9815, 0.6095], ["Se", "1a", 0.6574, 0.7564, 0.5526], ["Se", "1a", 0.6994, 0.3878, 0.8366], ["Se", "1a", 0.8486, 0.4018, 0.3867]], "relaxed_in": "r²SCAN+U+rVV10 (U = 1 eV on V)", "starting_structure": "a measured one from the Crystallography Open Database"}, "values": {"sites": {"N1": {"Vzz_1e21_V_per_m2": -1.95, "asymmetry": 0.82, "isotope": "14N", "quadrupole_coupling_size_MHz": 0.965, "highest_NQR_line_MHz": 0.922}, "N2": {"Vzz_1e21_V_per_m2": -2.39, "asymmetry": 0.82, "isotope": "14N", "quadrupole_coupling_size_MHz": 1.18, "highest_NQR_line_MHz": 1.13}, "H1": {"Vzz_1e21_V_per_m2": 2.43, "asymmetry": 0.03, "isotope": "2H", "quadrupole_coupling_size_MHz": 0.168, "highest_NQR_line_MHz": 0.127}, "H2": {"Vzz_1e21_V_per_m2": 2.6, "asymmetry": 0.03, "isotope": "2H", "quadrupole_coupling_size_MHz": 0.18, "highest_NQR_line_MHz": 0.136}, "H3": {"Vzz_1e21_V_per_m2": 2.19, "asymmetry": 0.16, "isotope": "2H", "quadrupole_coupling_size_MHz": 0.151, "highest_NQR_line_MHz": 0.119}, "H4": {"Vzz_1e21_V_per_m2": 2.58, "asymmetry": 0.05, "isotope": "2H", "quadrupole_coupling_size_MHz": 0.179, "highest_NQR_line_MHz": 0.136}, "H5": {"Vzz_1e21_V_per_m2": 3.24, "asymmetry": 0.14, "isotope": "2H", "quadrupole_coupling_size_MHz": 0.224, "highest_NQR_line_MHz": 0.175}, "H6": {"Vzz_1e21_V_per_m2": 2.95, "asymmetry": 0.05, "isotope": "2H", "quadrupole_coupling_size_MHz": 0.204, "highest_NQR_line_MHz": 0.155}, "H7": {"Vzz_1e21_V_per_m2": 2.65, "asymmetry": 0.07, "isotope": "2H", "quadrupole_coupling_size_MHz": 0.183, "highest_NQR_line_MHz": 0.14}, "H8": {"Vzz_1e21_V_per_m2": 2.63, "asymmetry": 0.07, "isotope": "2H", "quadrupole_coupling_size_MHz": 0.182, "highest_NQR_line_MHz": 0.14}, "H9": {"Vzz_1e21_V_per_m2": 2.58, "asymmetry": 0.08, "isotope": "2H", "quadrupole_coupling_size_MHz": 0.179, "highest_NQR_line_MHz": 0.137}, "H10": {"Vzz_1e21_V_per_m2": 2.75, "asymmetry": 0.05, "isotope": "2H", "quadrupole_coupling_size_MHz": 0.19, "highest_NQR_line_MHz": 0.145}, "H11": {"Vzz_1e21_V_per_m2": 2.78, "asymmetry": 0.05, "isotope": "2H", "quadrupole_coupling_size_MHz": 0.192, "highest_NQR_line_MHz": 0.147}, "H12": {"Vzz_1e21_V_per_m2": 2.72, "asymmetry": 0.06, "isotope": "2H", "quadrupole_coupling_size_MHz": 0.188, "highest_NQR_line_MHz": 0.144}, "H13": {"Vzz_1e21_V_per_m2": 2.62, "asymmetry": 0.06, "isotope": "2H", "quadrupole_coupling_size_MHz": 0.181, "highest_NQR_line_MHz": 0.139}, "H14": {"Vzz_1e21_V_per_m2": 2.68, "asymmetry": 0.07, "isotope": "2H", "quadrupole_coupling_size_MHz": 0.185, "highest_NQR_line_MHz": 0.142}, "H15": {"Vzz_1e21_V_per_m2": 2.25, "asymmetry": 0.15, "isotope": "2H", "quadrupole_coupling_size_MHz": 0.156, "highest_NQR_line_MHz": 0.123}, "H16": {"Vzz_1e21_V_per_m2": 3.18, "asymmetry": 0.14, "isotope": "2H", "quadrupole_coupling_size_MHz": 0.22, "highest_NQR_line_MHz": 0.173}, "H17": {"Vzz_1e21_V_per_m2": 2.95, "asymmetry": 0.03, "isotope": "2H", "quadrupole_coupling_size_MHz": 0.204, "highest_NQR_line_MHz": 0.154}, "H18": {"Vzz_1e21_V_per_m2": 2.62, "asymmetry": 0.07, "isotope": "2H", "quadrupole_coupling_size_MHz": 0.181, "highest_NQR_line_MHz": 0.139}, "V1": {"Vzz_1e21_V_per_m2": 1.58, "asymmetry": 0.28, "Vzz_axis": "at 20° to its shortest bond (to O)", "isotope": "51V", "quadrupole_coupling_size_MHz": 1.99, "highest_NQR_line_MHz": 0.422}, "V2": {"Vzz_1e21_V_per_m2": 7.55, "asymmetry": 0.24, "Vzz_axis": "towards a neighbouring O", "isotope": "51V", "quadrupole_coupling_size_MHz": 9.49, "highest_NQR_line_MHz": 2.02}, "V3": {"Vzz_1e21_V_per_m2": 1.7, "asymmetry": 0.6, "Vzz_axis": "at 12° to its shortest bond (to O)", "isotope": "51V", "quadrupole_coupling_size_MHz": 2.14, "highest_NQR_line_MHz": 0.441}, "C1": {"Vzz_1e21_V_per_m2": 3.84, "asymmetry": 0.38}, "C2": {"Vzz_1e21_V_per_m2": 3.79, "asymmetry": 0.36}, "C3": {"Vzz_1e21_V_per_m2": 1.52, "asymmetry": 0.04}, "C4": {"Vzz_1e21_V_per_m2": 3.86, "asymmetry": 0.3}, "C5": {"Vzz_1e21_V_per_m2": 3.88, "asymmetry": 0.35}, "O1": {"Vzz_1e21_V_per_m2": 13.0, "asymmetry": 0.29, "isotope": "17O", "quadrupole_coupling_size_MHz": 8.06, "highest_NQR_line_MHz": 2.38}, "O2": {"Vzz_1e21_V_per_m2": -13.3, "asymmetry": 0.79, "isotope": "17O", "quadrupole_coupling_size_MHz": 8.25, "highest_NQR_line_MHz": 2.26}, "O3": {"Vzz_1e21_V_per_m2": 12.6, "asymmetry": 0.92, "isotope": "17O", "quadrupole_coupling_size_MHz": 7.78, "highest_NQR_line_MHz": 2.09}, "O4": {"Vzz_1e21_V_per_m2": 13.8, "asymmetry": 0.3, "isotope": "17O", "quadrupole_coupling_size_MHz": 8.53, "highest_NQR_line_MHz": 2.52}, "O5": {"Vzz_1e21_V_per_m2": 13.7, "asymmetry": 0.19, "isotope": "17O", "quadrupole_coupling_size_MHz": 8.5, "highest_NQR_line_MHz": 2.53}, "O6": {"Vzz_1e21_V_per_m2": -3.97, "asymmetry": 0.63, "isotope": "17O", "quadrupole_coupling_size_MHz": 2.46, "highest_NQR_line_MHz": 0.692}, "O7": {"Vzz_1e21_V_per_m2": 13.8, "asymmetry": 0.22, "isotope": "17O", "quadrupole_coupling_size_MHz": 8.51, "highest_NQR_line_MHz": 2.53}, "O8": {"Vzz_1e21_V_per_m2": 14.3, "asymmetry": 0.27, "isotope": "17O", "quadrupole_coupling_size_MHz": 8.83, "highest_NQR_line_MHz": 2.61}, "O9": {"Vzz_1e21_V_per_m2": 13.1, "asymmetry": 0.39, "isotope": "17O", "quadrupole_coupling_size_MHz": 8.12, "highest_NQR_line_MHz": 2.37}, "O10": {"Vzz_1e21_V_per_m2": 1.18, "asymmetry": 1.0, "isotope": "17O", "quadrupole_coupling_size_MHz": 0.731, "highest_NQR_line_MHz": 0.194}, "O11": {"Vzz_1e21_V_per_m2": 14.1, "asymmetry": 0.3, "isotope": "17O", "quadrupole_coupling_size_MHz": 8.74, "highest_NQR_line_MHz": 2.58}, "O12": {"Vzz_1e21_V_per_m2": 14.3, "asymmetry": 0.29, "isotope": "17O", "quadrupole_coupling_size_MHz": 8.85, "highest_NQR_line_MHz": 2.61}, "O13": {"Vzz_1e21_V_per_m2": 13.5, "asymmetry": 0.22, "isotope": "17O", "quadrupole_coupling_size_MHz": 8.36, "highest_NQR_line_MHz": 2.49}, "O14": {"Vzz_1e21_V_per_m2": 14.1, "asymmetry": 0.24, "isotope": "17O", "quadrupole_coupling_size_MHz": 8.73, "highest_NQR_line_MHz": 2.59}, "O15": {"Vzz_1e21_V_per_m2": 13.9, "asymmetry": 0.19, "isotope": "17O", "quadrupole_coupling_size_MHz": 8.6, "highest_NQR_line_MHz": 2.56}, "O16": {"Vzz_1e21_V_per_m2": -3.96, "asymmetry": 0.53, "isotope": "17O", "quadrupole_coupling_size_MHz": 2.45, "highest_NQR_line_MHz": 0.701}, "O17": {"Vzz_1e21_V_per_m2": 13.7, "asymmetry": 0.16, "isotope": "17O", "quadrupole_coupling_size_MHz": 8.49, "highest_NQR_line_MHz": 2.54}, "O18": {"Vzz_1e21_V_per_m2": 13.8, "asymmetry": 0.25, "isotope": "17O", "quadrupole_coupling_size_MHz": 8.56, "highest_NQR_line_MHz": 2.54}, "O19": {"Vzz_1e21_V_per_m2": 12.5, "asymmetry": 0.96, "isotope": "17O", "quadrupole_coupling_size_MHz": 7.73, "highest_NQR_line_MHz": 2.06}, "O20": {"Vzz_1e21_V_per_m2": -13.7, "asymmetry": 0.74, "isotope": "17O", "quadrupole_coupling_size_MHz": 8.49, "highest_NQR_line_MHz": 2.34}, "O21": {"Vzz_1e21_V_per_m2": 13.3, "asymmetry": 0.27, "isotope": "17O", "quadrupole_coupling_size_MHz": 8.25, "highest_NQR_line_MHz": 2.44}, "Se1": {"Vzz_1e21_V_per_m2": -34.7, "asymmetry": 0.08}, "Se2": {"Vzz_1e21_V_per_m2": -36.2, "asymmetry": 0.33}, "Se3": {"Vzz_1e21_V_per_m2": -35.7, "asymmetry": 0.26}, "Se4": {"Vzz_1e21_V_per_m2": -35.7, "asymmetry": 0.27}, "Se5": {"Vzz_1e21_V_per_m2": -36.1, "asymmetry": 0.36}, "Se6": {"Vzz_1e21_V_per_m2": -34.4, "asymmetry": 0.05}}}, "ground_state": {"method": "r²SCAN+U+rVV10", "program": "dft", "energy_above_hull_meV_per_atom": 268, "magnetic_order": "ferromagnetic", "kind_of_order_is_decided_in_this_method": false}, "notes_on_the_results": {"notes": ["By Löwdin's projections, V1's d orbitals hold 3.24 electrons, and dxy + dx²−y² − (dxz + dyz)/2 − dz² is +0.25, with z along the axis of Vzz; V2's d orbitals hold 3.29 electrons, and dxy + dx²−y² − (dxz + dyz)/2 − dz² is +0.27, with z along the axis of Vzz; V3's d orbitals hold 3.24 electrons, and dxy + dx²−y² − (dxz + dyz)/2 − dz² is +0.28, with z along the axis of Vzz. These counts move charge from anions to cations, so they compare only between sites with like neighbours, and to about 0.03 electron. A positive imbalance makes Vzz more positive, but uneven p orbitals, which aren't counted, often outweigh it.", "Where the asymmetry is near 1, Vzz's sign and axis say little.", "The remaining notes are on the crystal's structure and ground state.", "The magnetic order is undecided, since the lowest states are too close to rank with confidence.", "The electrons with a U may settle in several states, and this is the lowest that a search found in this cell."]}, "run_times": {"this_property": ["r²SCAN+U+rVV10 single point with electric field gradients (55 atoms, 80 k-points, spin-polarised): 3.3 min on 16 vCPUs (AMD EPYC).", "r²SCAN+U+rVV10 single point (55 atoms, 80 k-points, spin-polarised): 4.0 min on 16 vCPUs (AMD EPYC).", "Together these used 2.0 vCPU-hours."]}}